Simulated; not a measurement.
{"formula": "NaMnZr2F11", "space_group": "C2/m", "property": "relaxed structure and formation energy", "method": {"name": "r²SCAN+U (U = 1.7 eV on Mn)", "program": "dft", "known_error": "On oxides and halides with a U in our tests, it missed measured formation enthalpies by 0.03 eV per atom and volumes by 1% on average. Its competing phases and elements may have used one too. Put on one zero, their energies agreed within 0.13 meV per atom in nine of ten, but about one magnetic run in fifty ended in another state."}, "notes": ["A learned potential took the relaxation's first steps, and DFT finished it. No distortion of lower symmetry was looked for, except any that an order of spins or orbitals brings, so the crystal may be unstable against one.", "The hull is built from a list of measured and predicted phases of these elements, in the same method. Most of those were relaxed by a learned potential and then loosely by DFT, which in a few left the potential's cell as it was.", "The energies of the metals with a U, and of O₂, F₂ and Cl₂, each have a shift that is fitted to measured formation enthalpies.", "In our tests on fluorides of Cr and Co, the method favoured the metal's higher valence by about 0.2 eV per metal atom, which bears on the energy above the hull.", "A label such as F1 counts that element's sites, in the structure's order.", "The formation energy is relative to bcc Na, Mn's fitted energy, ω-Zr (not its usual form) and F₂'s fitted energy.", "Our list of phases has no other structure of this formula, so none was compared.", "Its gap is called direct or indirect in the zone of the magnetic cell, which is twice as large as the crystal's primitive cell and folds its bands.", "In our tests on five chlorides and bromides, the gap in r²SCAN with a U was up to 1.5 eV too narrow. We have tested no fluoride, whose gap may be several eV too narrow.", "r²SCAN+U can choose the wrong magnetic order, or give one to a crystal that really has none."], "caution": "Some of these results are doubtful; see the notes after them.", "structure": {"cell": {"a": 9.239, "b": 6.816, "c": 7.831, "beta": 116.27}, "sites": [["Na", "2a", 0, 0, 0], ["Mn", "2c", 0, 0, 0.5], ["Zr", "4i", 0.4983, 0, 0.7676], ["F", "2d", 0, 0.5, 0.5], ["F", "4g", 0, 0.3302, 0], ["F", "4i", 0.2544, 0, 0.6506], ["F", "4i", 0.2654, 0, 0.1063], ["F", "8j", 0.0118, 0.209, 0.3057]], "relaxed_in": "r²SCAN+U (U = 1.7 eV on Mn)", "before_relaxation": {"source": "a measured one from the Crystallography Open Database", "space_group": "C2/m", "cell": {"a": 9.131, "b": 6.775, "c": 7.769, "beta": 116.22}, "sites": [["Na", "2a", 0, 0, 0], ["Mn", "2c", 0, 0, 0.5], ["Zr", "4i", 0.4983, 0, 0.7671], ["F", "2d", 0, 0.5, 0.5], ["F", "4g", 0, 0.331, 0], ["F", "4i", 0.2537, 0, 0.6489], ["F", "4i", 0.2652, 0, 0.1082], ["F", "8j", 0.0116, 0.2104, 0.3074]]}}, "values": {"formation_energy_eV_per_atom": -3.731, "energy_above_hull_meV_per_atom": 1, "band_gap_eV": 4.37, "gap_is_direct": true, "least_direct_gap_eV": 4.37, "density_g_per_cm3": 3.52, "volume_Å3_per_atom": 14.74, "magnetic_order": "antiferromagnetic", "kind_of_order_is_decided_in_this_method": false, "net_moment_μB_per_formula_unit": 0.0, "dimensions_of_bonding": 3, "is_polar": false, "nearest_neighbours_Å": {"Zr–F": 1.96, "Mn–F": 2.11, "Na–F": 2.21}, "neighbours": {"Na": "8 F (2 at 2.21, 2 at 2.25 and 4 at 2.75 Å) [distorted NaF₈ hexagonal bipyramid]", "Mn": "6 F (2 at 2.11 and 4 at 2.12 Å) [MnF₆ octahedron, angles 84 to 96°]", "Zr": "7 F at 1.96 to 2.15 Å [ZrF₇ pentagonal bipyramid]", "F1": "2 Zr at 2.10 Å (180° apart)", "F2": "2 Zr at 2.15 Å and 1 Na at 2.25 Å", "F3": "1 Zr at 2.02 Å and 1 Mn at 2.11 Å (Zr–F–Mn 174°)", "F4": "1 Zr at 1.96 Å and 1 Na at 2.21 Å", "F5": "1 Zr at 2.06 Å, 1 Mn at 2.12 Å (Zr–F–Mn 147°) and 1 Na at 2.75 Å"}, "shortest_distances_of_other_pairs_Å": {"Zr–Zr": 3.63, "Na–Zr": 3.86, "Na–Mn": 3.92}, "lowest_mixture_of_other_formulas": [{"formula": "MnZrF6", "space_group": "C2/m", "share_of_atoms": 0.533, "formation_energy_eV_per_atom": -3.658, "structure_is_from": "our own calculations"}, {"formula": "Na7Zr6F31", "space_group": "R3", "share_of_atoms": 0.419, "formation_energy_eV_per_atom": -3.789, "structure_is_from": "the Materials Project"}, {"formula": "ZrF4", "space_group": "P2_1/c", "share_of_atoms": 0.048, "formation_energy_eV_per_atom": -4.062, "structure_is_from": "the Materials Project"}], "energy_above_that_mixture_meV_per_atom": 1}, "measured": ["Measured at 293 K: a = 9.131 Å, b = 6.775 Å, c = 7.769 Å and β = 116.22° (Kettani et al., Acta Crystallographica C, 1995; COD 2004075). The relaxed volume is 2.6% larger. In the measured cell, the relaxed fractional coordinates put every atom within 0.02 Å of its measured place.", "Measured: volume 14.37 Å³/atom (293 K, diffraction)."], "notes_on_the_results": {"notes": ["The lowest orders that were compared lie within 1 meV per magnetic atom of each other, so in this method the crystal would order only below about 10 K, if at all, unless other pairs of spins couple more strongly.", "Through its 8 F, Na shares edges with 2 Mn and 4 Zr, and corners with 2 Zr. Through its 6 F, Mn shares edges with 2 Na, and corners with 6 Zr. Through its 7 F, Zr shares edges with 2 Na and 1 Zr, and corners with 1 Na, 3 Mn and 1 Zr.", "The relaxed crystal is itself among the listed phases, one from the Materials Project, and the Materials Project or the COD lists a sample in its space group.", "The magnetic order is undecided, since the lowest states are too close to rank with confidence.", "The gap depends on the order: in r²SCAN+U and on the same k-points, another state, with a net moment of 5.0 μB per formula unit, has a gap that is 0.13 eV narrower.", "Occupations of the d shells' natural orbitals, out of 1 for each spin, with U = 1.7 eV on Mn: Mn, majority 1.00 × 3, 0.99 × 2 and minority 0.06 × 2, 0.02 × 3."]}, "run_times": {"relaxation_and_ground_state": ["r²SCAN+U single point, 5 runs (15 atoms, spin-polarised): from 12 s (48 k-points, light settings) to 21 s (60 k-points, light settings) on 4 vCPUs (AMD EPYC), summing to 70 s.", "r²SCAN+U single point, 8 runs (spin-polarised): from 8 s (30 atoms, 24 k-points, light settings) to 27 s (30 atoms, 96 k-points) on 16 vCPUs (AMD EPYC), summing to 94 s.", "r²SCAN+U relaxation (15 atoms, 45 k-points, spin-polarised, 6 steps): 14 s on 16 vCPUs (AMD EPYC).", "r²SCAN+U single point with band energies, 2 runs (30 atoms, 96 k-points, spin-polarised): 47 s (bands at 99 k-points) and 60 s (bands at 117 k-points) on 16 vCPUs (AMD EPYC).", "Together these used 62 vCPU-minutes."]}}